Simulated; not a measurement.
{"formula": "Y3Ag4Sn4", "space_group": "Immm", "property": "Mössbauer parameters", "of": {"nucleus": "119Sn"}, "method": {"name": "r²SCAN", "program": "dft", "known_error": "In our tests its isomer shifts missed 27 measured ones by 0.12 mm/s on average, and its splittings were typically a quarter off, and too large for tin(II)."}, "notes": ["The parameters are for atoms at rest. Velocities are for the γ ray of 23.87 keV. The splitting has the sign of eQVzz, for the excited level's tabulated quadrupole moment Q of −132 mb (Stone, IAEA, INDC(NDS)-0833, 2021). A site's number counts its element's sites in the structure's order.", "The isomer shift is against CaSnO₃ or SnO₂, from the density at the nucleus by a straight line that is fitted to the measured shifts of 27 sites. How well it ranks similar crystals hasn't been tested.", "Spin–orbit coupling is left out, which can move the gradients at and beside Sn. In our tests it moved some heavy elements' by next to nothing, and Bi's in Bi₂Se₃ by over half.", "The remaining notes are on the crystal's structure and ground state.", "r²SCAN puts grey tin, the reference for Sn, about 0.1 eV per atom too far below white tin, the metal (against the real difference in Mehl et al., arXiv:2010.07168). So a metal's formation energy can be about 0.1 eV too high for each Sn atom, as our fit to measured intermetallics also finds, with a wide scatter. That changes its energy above the hull only where elemental Sn is a competing phase."], "structure": {"cell": {"a": 4.563, "b": 7.347, "c": 15.232}, "sites": [["Y", "2a", 0, 0, 0], ["Y", "4j", 0.5, 0, 0.3713], ["Ag", "8l", 0, 0.3028, 0.3285], ["Sn", "4h", 0, 0.1951, 0.5], ["Sn", "4i", 0, 0, 0.2149]], "relaxed_in": "r²SCAN", "starting_structure": "a calculated one, made by putting other elements into a structure from the Materials Project or the Crystallography Open Database and relaxing it with the learned potential PET-OMat"}, "values": {"sites": {"Sn1": {"isomer_shift_mm_per_s": 1.75, "quadrupole_splitting_mm_per_s": -0.95, "Vzz_1e21_V_per_m2": 11.1, "asymmetry": 0.45, "Vzz_axis": "along b (towards a neighbouring Sn)"}, "Sn2": {"isomer_shift_mm_per_s": 1.68, "quadrupole_splitting_mm_per_s": -1.02, "Vzz_1e21_V_per_m2": 11.5, "asymmetry": 0.63, "Vzz_axis": "along b"}}, "mean_isomer_shift_mm_per_s": 1.71}, "ground_state": {"method": "r²SCAN", "program": "dft", "energy_above_hull_meV_per_atom": 2, "magnetic_order": "none"}, "notes_on_the_results": {"notes": ["By Löwdin's projections, Sn1's valence shell holds 1.39 s and 3.26 p electrons, of which the p orbital along the axis of Vzz holds 0.94 electrons, and the two across it 1.16 each on average; Sn2's valence shell holds 1.46 s and 3.46 p electrons, of which the p orbital along the axis of Vzz holds 1.08 electrons, and the two across it 1.19 each on average. These counts move charge from anions to cations, so they compare only between sites with like neighbours, and to about 0.03 electron. In our tests such counts followed large changes of a gradient, but not always those of about 10%. In a few test crystals an s electron was worth about +3.6 mm/s of shift, and a p electron −0.4."]}, "run_times": {"this_property": ["r²SCAN single point with electric field gradients, 2 runs (11 atoms): 10 s (432 k-points) and 23 s (960 k-points) on 16 vCPUs (AMD EPYC).", "r²SCAN single point (11 atoms, 432 k-points): 16 s on 16 vCPUs (AMD EPYC).", "Together these used 13 vCPU-minutes."]}}